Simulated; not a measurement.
{"formula": "ScIr4Al3", "space_group": "P4/mmm", "property": "optical response and colour of a metal", "method": {"name": "r²SCAN", "program": "dft", "known_error": "In our tests on 21 metals, its reflectance near 633 nm missed the measured one by 4 percentage points in the median, but by 19 to 28 in copper, TiN and AuAl₂, and in an earlier test by 38 in VN."}, "notes": ["The spectrum is that of independent particles, without local fields or spin–orbit coupling. The free electrons' damping isn't calculated, but taken as 0.1 eV. The transitions between bands are smeared by 0.1 eV, and their lifetimes, which would smooth peaks and dips, are left out.", "A reflectance is a flat surface's at normal incidence, and the colour is that of its mirror reflection in daylight. They and ε are means over polarisations. The film is free-standing and has that mean ε, and the sunlight is AM1.5G. The sphere is far smaller than the wavelength, and a value for a range is a mean over photon energy. The dip is the lowest clear local minimum from 390 to 750 nm, and its place is only rough.", "The lowest plasmon is taken as the first energy at which ε₁ rises through zero with an ε₂ under 2, or under 5 if that zero is sharp. The strongest peak of energy loss can lie far higher. Over 8 eV ε₁ often grazes zero, so the plasmon can be many eV wide, and another zero could have counted. Its energy hasn't been tested against measurement."], "values": {"unscreened_plasma_energy_of_free_electrons_eV": 3.4, "least_unscreened_plasma_energy_over_polarisations_eV": 3.19, "polarisation_of_plasmon_and_onset": "none, as they are those of the mean ε", "lowest_plasmon_eV": 20.12, "interband_onset_eV": null, "reflectance_percent": {"450 nm": 47, "550 nm": 45, "633 nm": 41, "650 nm": 41}, "permittivity_at_633_nm": {"ε1": 8.0, "ε2": 14}, "dip_in_reflectance": {"wavelength_nm": 640, "reflectance_percent": 41}, "interband_ε2": {"0.5 eV": 43, "0.75 eV": 48, "1 eV": 30, "1.25 eV": 18, "1.5 eV": 15, "2 eV": 13, "3 eV": 15, "5 eV": 12}, "colour_CIELAB": {"L*": 73, "a*": -4, "b*": -3, "C*": 5}, "sunlight_absorbed_by_an_opaque_piece_percent": 50, "daylight_through_a_10_nm_film_percent": 27, "width_of_hyperbolic_range_eV": 0.0, "absorption_of_a_small_sphere_in_water_um2_per_um3": {"400 to 700 nm": 12, "700 to 1350 nm": 6.9}, "mean_interband_ε2_from_800_to_2500_nm": 31}, "structure": {"cell": {"a": 4.291, "c": 6.148}, "sites": [["Sc", "1a", 0, 0, 0], ["Ir", "4i", 0, 0.5, 0.2606], ["Al", "1b", 0, 0, 0.5], ["Al", "1c", 0.5, 0.5, 0], ["Al", "1d", 0.5, 0.5, 0.5]], "relaxed_in": "r²SCAN", "starting_structure": "a calculated one from the Alexandria database"}, "ground_state": {"method": "r²SCAN", "program": "dft", "energy_above_hull_meV_per_atom": 0, "magnetic_order": "none"}, "notes_on_the_results": {"notes": ["The free electrons' plasma energy is 3.40 eV (3.5 across c and 3.2 along c). The mean ε₁ first rises through zero at 0.51 eV, but with an ε₂ of 52 that is too damped to count as a plasmon. The lowest zero that is sharp, or has little loss, is the plasmon at 20.12 eV.", "Up to 8 eV, the mean ε₂ of the transitions between bands has local peaks of 49 at 0.7 eV and 19 at 2.5 eV. It is already over 1 at 0.3 eV, the lowest energy that is looked at, so no onset is given. A clear window, in which it stays under 1 just above the plasmon, is looked for only where the plasmon lies under 5 eV.", "At 633 nm, by axis, ε is 8.6 + 16i across c and 6.9 + 7.7i along c. Depending on the polarisation, it reflects 45% across c and 32% along c, a contrast of 13 points.", "Between 0.5 and 5 eV, a small sphere of it in water absorbs with its most prominent peak at 3.20 eV, where its cross-section for each volume is 23 μm² per μm³ and ε is 2.4 + 11i for the polarisation that absorbs most. By 5 eV that cross-section has risen further, to 37. The sphere's plasmon needs ε₁ near −3.5 and a small ε₂.", "From 5.16 eV to 6.05 eV, ε₁ is negative for one polarisation and positive for another, and that is the widest of several such stretches. But to count as hyperbolic it has to be larger in size than ε₂ in both, and no such range is 0.05 eV wide. Within that stretch it comes nearest at 5.84 eV, where ε is −0.73 + 8.8i across c and 3.0 + 11i along c."]}, "run_times": {"this_property": ["r²SCAN single point with independent-particle optics (8 atoms, 490 k-points, 245-point k-mesh for the optics, 107 bands, k·p interpolation between the k-points): 67 s on 4 vCPUs (AMD EPYC)."]}}